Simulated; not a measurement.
{"formula": "HfZrIr6", "space_group": "P4/mmm", "property": "electric field gradients and quadrupole couplings", "method": {"name": "r²SCAN", "program": "dft", "known_error": "These runs use's own PAW data, which differ from the ground state's."}, "notes": ["The gradients are for atoms at rest. Vzz is the tensor's principal value of largest size. A coupling is the size of eQVzz/h, for the isotope's tabulated quadrupole moment Q (Stone, IAEA, INDC(NDS)-0833, 2021). A site's number counts its element's sites in the structure's order.", "Spin–orbit coupling is left out, which can move the gradients at and beside Hf and Ir. In our tests it moved some heavy elements' by next to nothing, and Bi's in Bi₂Se₃ by over half."], "caution": "Some of these results are doubtful; see the notes after them.", "structure": {"cell": {"a": 5.585, "c": 3.949}, "sites": [["Hf", "1a", 0, 0, 0], ["Zr", "1c", 0.5, 0.5, 0], ["Ir", "2f", 0, 0.5, 0], ["Ir", "4k", 0.2489, 0.2489, 0.5]], "relaxed_in": "r²SCAN", "starting_structure": "a guess, made by putting other elements into another crystal's structure, and relaxing or resizing it with learned potentials"}, "values": {"sites": {"Hf": {"Vzz_1e21_V_per_m2": null}, "Zr": {"Vzz_1e21_V_per_m2": null}, "Ir1": {"Vzz_1e21_V_per_m2": 4.13, "asymmetry": 0.85, "Vzz_axis": "at right angles to c (towards a neighbouring Zr)", "isotope": "191Ir", "quadrupole_coupling_size_MHz": 81.6, "highest_NQR_line_MHz": 45.4}, "Ir2": {"Vzz_1e21_V_per_m2": -4.0, "asymmetry": 0.04, "Vzz_axis": "at right angles to c", "isotope": "191Ir", "quadrupole_coupling_size_MHz": 78.9, "highest_NQR_line_MHz": 39.5}}}, "ground_state": {"method": "r²SCAN", "program": "dft", "energy_above_hull_meV_per_atom": 1, "magnetic_order": "none"}, "notes_on_the_results": {"notes": ["In 10²¹ V/m², Vzz comes out as +0.51 (asymmetry 0.00) at Hf and −0.2 (asymmetry 0.00) at Zr. That isn't given as a value, since it changes much with the k-points.", "At Ir1, a coarser mesh of k-points changes the gradient by 7%.", "By Löwdin's projections in the DFT code, Ir1's d orbitals hold 7.92 electrons, and dxy + dx²−y² − (dxz + dyz)/2 − dz² is −0.04, with z along the axis of Vzz; Ir2's d orbitals hold 7.92 electrons, and dxy + dx²−y² − (dxz + dyz)/2 − dz² is +0.09, with z along the axis of Vzz. These counts move charge from anions to cations, so they compare only between sites with like neighbours, and to about 0.03 electron. A positive imbalance makes Vzz more positive, but uneven p orbitals, which aren't counted, often outweigh it.", "The gradient at Ir1 and Ir2 is less sure than the known error says.", "Where the asymmetry is near 1, Vzz's sign and axis say little."]}, "run_times": {"this_property": ["r²SCAN single point with electric field gradients (8 atoms, 3,146 k-points): 88 s on 4 vCPUs (Intel Xeon).", "r²SCAN single point with electric field gradients on a coarser k-mesh as a check (8 atoms, 1,408 k-points): 29 s on 4 vCPUs (Intel Xeon).", "r²SCAN single point (8 atoms, 700 k-points): 19 s on 4 vCPUs (AMD EPYC).", "Together these used 9.1 vCPU-minutes."]}}